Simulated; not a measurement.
{"material": "amorphous Ti₄₇Si₂₇Hf₂₆ oxide", "family": "amorphous high-κ oxides", "design": {"base": "Ti", "second": "Hf", "second_percent": 26, "third": "Si", "third_percent": 27, "fourth": null, "fourth_percent": 0, "nitrogen": 0}, "nominal_atomic_percent": {"Hf": 8.67, "O": 66.67, "Si": 9.0, "Ti": 15.67}, "method": "One cell of this glass, which learned potentials quenched from the melt and DFT then relaxed. One cell's values scatter about the glass's. Springs kept the hot anions from pairing. So fast a quench leaves more disorder than a real glass has, and the composition may really crystallise or unmix. VASP then calculated the cells in r²SCAN+rVV10 at one k-point, without spin. A cell counts as relaxed if no force is over 0.15 eV/Å. A learned potential proposes how the ions follow a strain or a field, and directions in which it slides are pinned. That can leave one cell's modulus a fifth too high. The moduli are Voigt's averages, an upper bound. Neighbours are counted within 1.32 times the cation's usual distance to its three nearest anions, and their means are over the cations. The mean bond length averages each kind of bond's median. The formation energy is from the elements' crystals and molecules, whose runs had their own cutoff and k-meshes, with no correction. The electrons' responses are plain r²SCAN's. The spectrum is of independent electrons on a finer mesh, with the empty bands raised by HSE06's shift. Tauc's line is fitted where α is 30,000 to 200,000 per cm, and no gap is given where it ends well below the cells' lowest transitions. The index is at 633 nm, from ε∞ in a finite field, with that spectrum's dispersion.", "check_against_measurements": {"summary": "Against measurements on dense films and bulk glasses of oxides and oxynitrides, this method's mean error, and its root-mean-square error in a change, were: density 1% low and 5% (45 cases); Young's modulus 18% low and 21% (29 cases); index 1% high and 3% (34 cases); dielectric constant κ 3% low and 37% (76 cases); Tauc gap 13% low and 23% (31 cases, and 1 with no value). Over amorphous materials of all sorts, they were 1% high and 2% for 50 bond lengths, and 1% high and 13% for 53 coordination numbers. No formation energy or thermal conductivity was compared.", "properties": {"density": {"bar": "met", "least_change_taken_as_resolved": "12%"}, "Young's modulus": {"bar": "missed, with an error in a change of 21% (23% among films), against a bar of 11% and 64% for predicting no change", "least_change_taken_as_resolved": "26%"}, "refractive index": {"bar": "missed, with an error in a change of 4.1% among films, against a bar of 3.5% and 19% for predicting no change", "least_change_taken_as_resolved": "7%"}, "dielectric constant κ": {"bar": "missed, with an error in a change of 37% (45% among films), against a bar of 15% and 90% for predicting no change", "least_change_taken_as_resolved": "57%"}, "Tauc gap": {"bar": "missed, with an error in a change of 23%, against a bar of 9% and 39% for predicting no change", "least_change_taken_as_resolved": "26%"}, "mean bond length": {"bar": "missed, with an error in a change of 2.7% among films, against a bar of 2% and 22% for predicting no change", "least_change_taken_as_resolved": "4%"}, "mean coordination number": {"bar": "missed, with an error in a change of 13% (15% among films), against a bar of 10% and 69% for predicting no change", "least_change_taken_as_resolved": "17%"}}}, "atoms_in_the_cell": {"Hf": 8, "O": 66, "Si": 9, "Ti": 16}, "density_g_per_cm3": 4.895, "youngs_modulus_gpa": 123.844, "mean_coordination": 5.394, "mean_bond_length_angstrom": 1.926, "formation_energy_ev_per_atom": -3.292, "bulk_modulus_gpa": 89.742, "shear_modulus_gpa": 48.758, "failures": [], "structure_from_the_learned_potential": {"cubic_cell_side_angstrom": 10.605, "positions_angstrom": {"Hf": [[0.235, 7.384, 6.203], [0.098, 1.555, 8.777], [4.57, 10.54, 3.165], [3.264, 7.398, 5.167], [6.341, 7.914, 3.767], [2.241, 9.974, 0.176], [9.066, 5.986, 9.266], [6.458, 5.279, 5.858]], "O": [[9.733, 9.901, 1.73], [0.659, 0.123, 9.923], [6.877, 7.517, 5.835], [8.117, 4.374, 6.326], [1.197, 3.851, 2.219], [10.016, 6.022, 7.436], [8.934, 0.478, 3.906], [1.004, 2.797, 10.222], [9.134, 4.39, 2.238], [9.218, 2.536, 10.096], [7.2, 1.98, 8.381], [3.604, 4.616, 3.027], [3.222, 3.907, 0.519], [10.455, 8.991, 4.933], [10.42, 1.839, 2.167], [6.655, 1.794, 3.974], [1.193, 3.997, 4.993], [3.128, 10.372, 1.982], [2.021, 6.015, 6.275], [0.214, 3.596, 7.297], [4.84, 6.206, 4.682], [8.959, 0.335, 8.526], [2.911, 9.03, 9.143], [5.642, 6.082, 7.566], [5.918, 9.359, 2.033], [6.102, 4.412, 2.023], [7.744, 7.426, 8.511], [9.903, 8.654, 7.455], [5.551, 3.684, 6.852], [1.154, 1.166, 4.599], [5.612, 7.824, 10.505], [5.109, 1.647, 1.855], [7.811, 9.233, 0.115], [7.275, 5.876, 3.979], [9.818, 7.891, 10.019], [10.348, 6.962, 2.178], [9.571, 3.0, 4.644], [8.089, 7.808, 2.688], [7.924, 1.354, 1.729], [5.31, 5.211, 10.057], [5.567, 10.48, 10.238], [2.193, 6.134, 1.438], [6.683, 9.831, 4.421], [6.633, 2.723, 0.162], [3.248, 2.968, 6.057], [3.392, 0.059, 7.085], [6.39, 1.108, 6.234], [5.336, 6.621, 2.368], [3.034, 4.572, 8.373], [7.942, 6.384, 0.52], [5.597, 3.953, 4.401], [2.023, 8.522, 6.524], [9.902, 6.03, 4.781], [6.979, 9.712, 7.856], [1.884, 7.367, 3.752], [2.034, 2.144, 7.998], [10.351, 5.05, 10.498], [4.352, 8.746, 4.151], [4.665, 2.735, 9.108], [8.54, 0.49, 6.134], [4.416, 8.271, 7.013], [3.211, 1.245, 10.415], [0.594, 0.554, 6.915], [7.786, 4.453, 9.072], [1.44, 8.54, 1.238], [4.02, 1.131, 4.74]], "Si": [[3.145, 9.14, 7.578], [7.552, 0.636, 7.526], [9.266, 0.718, 2.307], [5.14, 5.136, 3.235], [1.362, 7.284, 2.202], [7.422, 0.59, 4.831], [2.578, 4.619, 1.793], [6.213, 9.22, 0.438], [7.724, 2.933, 9.572]], "Ti": [[2.728, 2.944, 9.632], [6.633, 2.593, 2.174], [0.52, 2.785, 3.802], [1.96, 4.185, 6.762], [2.373, 1.275, 6.274], [10.318, 0.049, 5.359], [8.938, 5.98, 3.13], [5.032, 1.561, 10.516], [5.172, 2.434, 5.462], [4.879, 4.537, 8.464], [9.155, 8.282, 1.167], [6.279, 7.919, 7.455], [8.832, 9.032, 8.807], [10.296, 3.611, 0.876], [6.152, 6.188, 0.663], [9.82, 4.391, 5.913]]}}, "structure_relaxed_by_dft": {"cubic_cell_side_angstrom": 10.592, "positions_angstrom": {"Hf": [[0.238, 7.362, 6.163], [0.084, 1.563, 8.757], [4.562, 10.533, 3.155], [3.266, 7.4, 5.16], [6.337, 7.915, 3.769], [2.222, 9.964, 0.176], [9.076, 5.994, 9.251], [6.45, 5.276, 5.863]], "O": [[9.727, 9.861, 1.735], [0.639, 0.121, 9.899], [6.89, 7.505, 5.826], [8.098, 4.324, 6.3], [1.189, 3.86, 2.228], [9.985, 6.014, 7.396], [8.931, 0.47, 3.899], [1.0, 2.786, 10.217], [9.079, 4.364, 2.206], [9.196, 2.543, 10.076], [7.183, 1.999, 8.363], [3.609, 4.62, 3.032], [3.228, 3.876, 0.535], [10.43, 8.961, 4.902], [10.416, 1.821, 2.156], [6.676, 1.833, 3.974], [1.216, 3.94, 5.018], [3.117, 10.378, 1.969], [2.005, 5.997, 6.271], [0.18, 3.586, 7.318], [4.842, 6.214, 4.693], [8.937, 0.352, 8.509], [2.91, 9.01, 9.142], [5.64, 6.086, 7.577], [5.906, 9.355, 2.025], [6.102, 4.402, 2.038], [7.746, 7.424, 8.497], [9.887, 8.652, 7.417], [5.556, 3.689, 6.874], [1.161, 1.135, 4.59], [5.616, 7.816, 10.49], [5.114, 1.641, 1.859], [7.812, 9.216, 0.116], [7.231, 5.847, 3.968], [9.822, 7.881, 9.989], [10.327, 6.922, 2.176], [9.574, 2.996, 4.602], [8.078, 7.777, 2.694], [7.911, 1.322, 1.714], [5.312, 5.19, 10.074], [5.572, 10.479, 10.211], [2.203, 6.131, 1.435], [6.667, 9.839, 4.4], [6.622, 2.732, 0.168], [3.284, 2.964, 6.082], [3.383, 0.063, 7.087], [6.363, 1.098, 6.228], [5.33, 6.625, 2.369], [3.032, 4.574, 8.38], [7.957, 6.403, 0.52], [5.567, 3.96, 4.431], [2.016, 8.51, 6.52], [9.888, 5.993, 4.757], [6.975, 9.704, 7.838], [1.859, 7.345, 3.765], [2.024, 2.171, 7.971], [10.35, 5.044, 10.477], [4.339, 8.74, 4.137], [4.655, 2.74, 9.11], [8.529, 0.534, 6.123], [4.414, 8.263, 6.99], [3.198, 1.231, 10.379], [0.597, 0.557, 6.911], [7.773, 4.474, 9.06], [1.419, 8.531, 1.246], [4.007, 1.146, 4.721]], "Si": [[3.142, 9.12, 7.574], [7.527, 0.652, 7.513], [9.26, 0.698, 2.297], [5.151, 5.143, 3.249], [1.351, 7.267, 2.205], [7.419, 0.607, 4.819], [2.584, 4.614, 1.798], [6.214, 9.221, 0.432], [7.702, 2.949, 9.558]], "Ti": [[2.72, 2.949, 9.616], [6.649, 2.59, 2.167], [0.544, 2.759, 3.79], [1.953, 4.174, 6.774], [2.375, 1.275, 6.257], [10.306, 0.031, 5.361], [8.906, 5.948, 3.12], [5.011, 1.561, 10.517], [5.152, 2.445, 5.477], [4.88, 4.543, 8.464], [9.154, 8.244, 1.156], [6.283, 7.914, 7.447], [8.836, 9.038, 8.782], [10.281, 3.598, 0.863], [6.155, 6.193, 0.667], [9.801, 4.371, 5.914]]}}, "run_times": ["melt and quench on the learned potential PET-MAD-S 1.6 (with VASP's single points, to correct its pressure), 6 runs (99 to 102 atoms): 4,249 to 7,494 s each on 4 vCPUs (AMD EPYC, Intel Xeon).", "r²SCAN+rVV10 relaxation in VASP, 6 runs (99 to 102 atoms): 353 to 736 s each on 16 vCPUs (AMD EPYC, Intel Xeon).", "r²SCAN response to a field in VASP, 4 runs (99 to 102 atoms): 2,179 to 3,079 s each on 16 vCPUs (AMD EPYC).", "r²SCAN+rVV10 force constants in VASP, 4 runs (99 to 102 atoms): 551 to 1,633 s each on 16 vCPUs (AMD EPYC, Intel Xeon).", "r²SCAN+rVV10 elastic constants in VASP, 6 runs (99 to 102 atoms): 877 to 2,487 s each on 16 vCPUs (AMD EPYC, Intel Xeon).", "HSE06 levels in VASP, 4 runs (99 to 102 atoms): 169 to 292 s each on 16 vCPUs (AMD EPYC, Intel Xeon).", "r²SCAN optical spectrum in VASP, 4 runs (99 to 102 atoms): 662 to 1,030 s each on 16 vCPUs (AMD EPYC)."]}